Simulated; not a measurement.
{"material": "Pb(111) on Al-ended Ti₂AlC(0001) (211 MAX structure)", "family": "metal films on conducting carbides and nitrides", "design": {"metal": "Pb(111)", "substrate": "Ti2AlC(0001):Al"}, "interface": "Pb(111) on Al-ended Ti₂AlC(0001) (211 MAX structure)", "metal_structure": "fcc", "model": "A clean film on a clean face, at 0 K. It is strained to a common cell with at least six of its atoms to a layer, and never to a smaller one or a multiple of that, even where the two lattices match, so it usually meets the face at many different sites. The work of adhesion is the work to part them, or twice the metal's surface energy if that is less. The contact angle follows from it by the Young–Dupré equation.", "method": "r²SCAN+rVV10 with PAW at 450 eV, in the DFT code. The learned potential PET-MAD searched for the face's reconstruction and the film's placing, and DFT relaxed the lowest that it found, with the ceramic's lower half held and the film's outer layers rigid. There is no dipole correction. Each material's crystal and surface energy, and an insulator's band edges, were calculated once beforehand, and aren't among this design's timed runs.", "check_against_measurements": {"summary": "The work of adhesion was compared with published wetting, mostly read at second hand (Samsonov 1980, Xiao 1996, Nicholas 1998, Frage 2002, and others). Nearly all is of liquid drops, whose works were divided by 0.78, the median ratio of the liquids' measured tensions to the calculated surface energies. Only six pairs on these crystals were scored, too few for a verdict. Changes between Ag, Cu, Co and Ni on TiN were 0.89 J/m² off, against 1.68 for predicting none. The one change of substrate was 2.7 J/m² off, against a single doubtful angle for Co on ZrN, so the least change is supported only for a change of metal. On TiN and TiC, Ag, Cu, Co and Sn came out 0.5 to 1.2 J/m² too high. Pairs that reacted in the laboratory or were disputed were left out, though some are allowed here, such as Co on TiC. The angle was not scored, and the height is unchecked. Those six are all on the rock salt structure. Two that were found later, Cu on Mo₂C and Ag on Ti₂SnC, were missed by 0.1 and 0.2 J/m². The second was calculated to wet fully, so its value is just twice silver's surface energy. The other structures are unchecked, as are films of Sb, Bi and compounds.", "properties": {"work of adhesion": {"bar": "missed, with an error in a change of 1.30 J/m² where at most 0.45 was allowed, on 4 independent changes where 8 were needed", "least_change_taken_as_resolved": "1.5 J/m²"}}}, "warnings": ["This face's ending names its highest atoms, or an ionic crystal's highest cation, which needn't make up its whole outer plane."], "work_of_adhesion_J_per_m2": 0.93, "work_to_part_J_per_m2": 1.19, "work_to_part_before_sides_relax_J_per_m2": 1.32, "work_to_part_by_PET_MAD_J_per_m2": 1.07, "contact_angle_degrees": 0, "metal_surface_energy_J_per_m2": 0.47, "ceramic_surface_energy_mean_of_both_faces_J_per_m2": 2.33, "first_layer_above_highest_ceramic_atom_angstrom": 2.67, "first_layer_to_nearest_ceramic_atom": {"Pb–Al": {"least_angstrom": 2.93, "mean_angstrom": 2.97}, "Pb–Ti": {"least_angstrom": 4.78, "mean_angstrom": 5.05}, "Pb–C": {"least_angstrom": 6.02, "mean_angstrom": 6.18}}, "in_the_top_angstrom_of_a_cell_of_the_bare_face": "1 Al", "area_angstrom2": 72.5, "film_principal_strains": [-0.0129, -0.0129], "angle_as_laid_between_film_shortest_in_plane_bond_and_face_shortest_repeat_degrees": 19.1, "k_mesh": [3, 3, 1], "crystals": ["Ti₂AlC is indexed in P63/mmc, with a = 3.049 Å, c = 13.687 Å, as DFT relaxed it. It started from the Materials Project's entry mp-12990, which PET-MAD relaxed first."], "structure_relaxed_by_PET_MAD": {"cell_angstrom": [[-4.574, -7.923, 0.0], [9.148, 0.0, 0.0], [0.0, 0.0, 33.995]], "elements": ["Al", "Al", "Al", "Al", "Al", "Al", "Al", "Al", "Al", "Ti", "Ti", "Ti", "Ti", "Ti", "Ti", "Ti", "Ti", "Ti", "C", "C", "C", "C", "C", "C", "C", "C", "C", "Ti", "Ti", "Ti", "Ti", "Ti", "Ti", "Ti", "Ti", "Ti", "Al", "Al", "Al", "Al", "Al", "Al", "Al", "Al", "Al", "Ti", "Ti", "Ti", "Ti", "Ti", "Ti", "Ti", "Ti", "Ti", "C", "C", "C", "C", "C", "C", "C", "C", "C", "Ti", "Ti", "Ti", "Ti", "Ti", "Ti", "Ti", "Ti", "Ti", "Pb", "Pb", "Pb", "Pb", "Pb", "Pb", "Pb", "Pb", "Pb", "Pb", "Pb", "Pb", "Pb", "Pb", "Pb", "Pb", "Pb", "Pb", "Pb", "Pb", "Pb", "Pb", "Pb", "Pb", "Pb", "Pb", "Pb", "Pb"], "positions_angstrom": [[6.065, -1.801, 16.879], [0.017, -1.796, 16.872], [3.09, -1.769, 16.876], [4.555, -4.389, 16.879], [-1.513, -4.383, 16.855], [1.533, -4.429, 16.85], [2.992, -7.061, 16.858], [-3.029, -6.984, 16.87], [-0.011, -7.032, 16.85], [7.621, -0.884, 14.646], [1.522, -0.88, 14.643], [4.573, -0.881, 14.647], [6.095, -3.526, 14.647], [-0.004, -3.522, 14.643], [3.045, -3.523, 14.647], [4.57, -6.165, 14.647], [-1.526, -6.164, 14.642], [1.522, -6.163, 14.641], [4.572, -7.926, 13.484], [-1.527, -7.926, 13.48], [1.524, -7.927, 13.48], [7.62, -2.644, 13.48], [1.523, -2.641, 13.481], [4.572, -2.644, 13.48], [6.094, -5.286, 13.48], [-0.002, -5.284, 13.478], [3.048, -5.284, 13.479], [6.096, -1.764, 12.331], [-0.003, -1.763, 12.331], [3.047, -1.763, 12.331], [4.571, -4.404, 12.331], [-1.529, -4.404, 12.33], [1.522, -4.403, 12.33], [3.048, -7.046, 12.331], [-3.053, -7.046, 12.331], [-0.002, -7.046, 12.33], [7.624, -0.88, 10.059], [1.525, -0.88, 10.059], [4.574, -0.88, 10.059], [6.099, -3.521, 10.059], [0.0, -3.521, 10.059], [3.049, -3.521, 10.059], [4.574, -6.162, 10.059], [-1.525, -6.162, 10.059], [1.525, -6.162, 10.059], [6.098, -1.761, 7.792], [-0.001, -1.761, 7.792], [3.049, -1.761, 7.792], [4.574, -4.402, 7.792], [-1.525, -4.402, 7.792], [1.524, -4.402, 7.792], [3.049, -7.043, 7.792], [-3.05, -7.043, 7.792], [-0.001, -7.043, 7.792], [9.148, -0.0, 6.618], [3.049, -0.0, 6.618], [6.098, -0.0, 6.618], [7.623, -2.641, 6.618], [1.524, -2.641, 6.618], [4.574, -2.641, 6.618], [6.098, -5.282, 6.618], [-0.001, -5.282, 6.618], [3.049, -5.282, 6.618], [7.623, -0.88, 5.5], [1.524, -0.88, 5.5], [4.574, -0.88, 5.5], [6.098, -3.521, 5.5], [-0.0, -3.521, 5.5], [3.049, -3.521, 5.5], [4.574, -6.162, 5.5], [-1.525, -6.162, 5.5], [1.524, -6.162, 5.5], [3.86, -6.098, 19.501], [4.472, -2.739, 19.504], [0.569, -7.26, 19.687], [7.097, -5.089, 19.639], [3.124, -9.514, 19.487], [10.296, -3.903, 19.677], [6.404, -8.49, 19.448], [2.515, -7.678, 22.692], [3.145, -4.261, 22.61], [-0.76, -8.782, 22.628], [5.753, -6.539, 22.717], [6.426, -3.153, 22.611], [9.036, -5.402, 22.675], [5.123, -9.92, 22.723], [1.18, -9.158, 25.635], [1.834, -5.763, 25.635], [2.487, -2.368, 25.635], [4.448, -8.027, 25.635], [5.101, -4.631, 25.635], [7.715, -6.895, 25.635], [8.368, -3.5, 25.635], [3.794, -6.14, 28.495], [4.448, -2.745, 28.495], [0.527, -7.272, 28.495], [7.061, -5.009, 28.495], [3.141, -9.536, 28.495], [10.329, -3.877, 28.495], [6.408, -8.404, 28.495]]}, "structure_relaxed_by_DFT": {"cell_angstrom": [[-4.574, -7.923, 0.0], [9.148, 0.0, 0.0], [0.0, 0.0, 33.995]], "elements": ["Al", "Al", "Al", "Al", "Al", "Al", "Al", "Al", "Al", "Ti", "Ti", "Ti", "Ti", "Ti", "Ti", "Ti", "Ti", "Ti", "C", "C", "C", "C", "C", "C", "C", "C", "C", "Ti", "Ti", "Ti", "Ti", "Ti", "Ti", "Ti", "Ti", "Ti", "Al", "Al", "Al", "Al", "Al", "Al", "Al", "Al", "Al", "Ti", "Ti", "Ti", "Ti", "Ti", "Ti", "Ti", "Ti", "Ti", "C", "C", "C", "C", "C", "C", "C", "C", "C", "Ti", "Ti", "Ti", "Ti", "Ti", "Ti", "Ti", "Ti", "Ti", "Pb", "Pb", "Pb", "Pb", "Pb", "Pb", "Pb", "Pb", "Pb", "Pb", "Pb", "Pb", "Pb", "Pb", "Pb", "Pb", "Pb", "Pb", "Pb", "Pb", "Pb", "Pb", "Pb", "Pb", "Pb", "Pb", "Pb", "Pb"], "positions_angstrom": [[6.05, -1.815, 16.893], [0.017, -1.836, 16.897], [3.118, -1.787, 16.888], [4.541, -4.366, 16.892], [-1.522, -4.379, 16.868], [1.531, -4.422, 16.868], [2.951, -7.05, 16.88], [-3.008, -6.943, 16.9], [-0.001, -7.049, 16.868], [7.619, -0.883, 14.649], [1.522, -0.882, 14.651], [4.578, -0.882, 14.65], [6.093, -3.531, 14.649], [-0.009, -3.528, 14.649], [3.04, -3.522, 14.65], [4.57, -6.164, 14.65], [-1.519, -6.168, 14.648], [1.52, -6.158, 14.648], [4.571, -7.926, 13.499], [-1.527, -7.927, 13.491], [1.524, -7.925, 13.488], [7.618, -2.644, 13.49], [1.52, -2.64, 13.491], [4.571, -2.644, 13.486], [6.096, -5.287, 13.49], [-0.003, -5.284, 13.483], [3.047, -5.283, 13.488], [6.097, -1.764, 12.348], [-0.004, -1.762, 12.349], [3.047, -1.762, 12.348], [4.57, -4.404, 12.348], [-1.53, -4.405, 12.344], [1.522, -4.4, 12.344], [3.049, -7.044, 12.348], [-3.053, -7.047, 12.349], [-0.001, -7.046, 12.344], [7.624, -0.88, 10.059], [1.525, -0.88, 10.059], [4.574, -0.88, 10.059], [6.099, -3.521, 10.059], [0.0, -3.521, 10.059], [3.049, -3.521, 10.059], [4.574, -6.162, 10.059], [-1.525, -6.162, 10.059], [1.525, -6.162, 10.059], [6.098, -1.761, 7.792], [-0.001, -1.761, 7.792], [3.049, -1.761, 7.792], [4.574, -4.402, 7.792], [-1.525, -4.402, 7.792], [1.524, -4.402, 7.792], [3.049, -7.043, 7.792], [-3.05, -7.043, 7.792], [-0.001, -7.043, 7.792], [9.148, -0.0, 6.618], [3.049, -0.0, 6.618], [6.098, -0.0, 6.618], [7.623, -2.641, 6.618], [1.524, -2.641, 6.618], [4.574, -2.641, 6.618], [6.098, -5.282, 6.618], [-0.001, -5.282, 6.618], [3.049, -5.282, 6.618], [7.623, -0.88, 5.5], [1.524, -0.88, 5.5], [4.574, -0.88, 5.5], [6.098, -3.521, 5.5], [-0.0, -3.521, 5.5], [3.049, -3.521, 5.5], [4.574, -6.162, 5.5], [-1.525, -6.162, 5.5], [1.524, -6.162, 5.5], [3.899, -6.052, 19.471], [4.496, -2.717, 19.509], [0.586, -7.206, 19.74], [7.143, -5.088, 19.666], [3.122, -9.475, 19.47], [10.299, -3.926, 19.728], [6.422, -8.509, 19.412], [2.499, -7.65, 22.681], [3.091, -4.225, 22.591], [-0.733, -8.74, 22.592], [5.738, -6.526, 22.672], [6.418, -3.181, 22.595], [9.025, -5.397, 22.696], [5.104, -9.92, 22.677], [1.187, -9.165, 25.538], [1.84, -5.77, 25.538], [2.494, -2.374, 25.538], [4.454, -8.033, 25.538], [5.108, -4.638, 25.538], [7.722, -6.902, 25.538], [8.375, -3.506, 25.538], [3.801, -6.147, 28.398], [4.454, -2.752, 28.398], [0.534, -7.279, 28.398], [7.068, -5.015, 28.398], [3.147, -9.542, 28.398], [10.335, -3.883, 28.398], [6.415, -8.411, 28.398]]}, "work_of_adhesion_is_capped": "The calculated work to part is larger than the metal's own work of cohesion, so the work of adhesion is the latter. The work to part is the interface's, and a margin of under about 0.1 J/m² doesn't settle which would break first.", "run_times": ["search of a film's placings with PET-MAD (100 atoms): 25 s on 16 vCPUs (Intel Xeon).", "r²SCAN+rVV10 relaxation of a slab, 5 runs (28 to 100 atoms): 22 to 118 s each on 16 vCPUs (AMD EPYC, Intel Xeon)."]}